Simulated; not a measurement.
{"formula": "EuCd(OH)2Cl2", "space_group": "P3m1", "property": "optical response and colour of a metal", "method": {"name": "r²SCAN", "program": "dft", "known_error": "In our tests on 21 metals, its reflectance near 633 nm missed the measured one by 4 percentage points in the median, but by 19 to 28 in copper, TiN and AuAl₂, and in an earlier test by 38 in VN."}, "notes": ["The spectrum is that of independent particles, without local fields or spin–orbit coupling. The free electrons' damping isn't calculated, but taken as 0.1 eV. The transitions between bands are smeared by 0.1 eV, and their lifetimes, which would smooth peaks and dips, are left out.", "A reflectance is a flat surface's at normal incidence, and the colour is that of its mirror reflection in daylight. They and ε are means over polarisations. The film is free-standing and has that mean ε, and the sunlight is AM1.5G. The sphere is far smaller than the wavelength, and a value for a range is a mean over photon energy. The dip is the lowest clear local minimum from 390 to 750 nm, and its place is only rough.", "These are the figures of the magnetic order that is given, and can change much with that order. The plasma energy and colour can be far off if the moments are false. r²SCAN misplaces the f levels of Eu, so the transitions from or to them are unreliable.", "The lowest plasmon is taken as the first energy at which ε₁ rises through zero with an ε₂ under 2, or under 5 if that zero is sharp. The strongest peak of energy loss can lie far higher.", "The remaining notes are on the crystal's structure and ground state.", "r²SCAN can make the volume of a compound of divalent Eu 5% too small.", "r²SCAN can choose the wrong magnetic order in a metal."], "caution": "The crystal's structure or ground state is in some doubt; see the notes after the results.", "structure": {"cell": {"a": 3.919, "c": 9.91}, "sites": [["Eu", "1a", 0, 0, 0], ["Cd", "1b", "1/3", "2/3", 0.4906], ["O", "1c", "2/3", "1/3", 0.0768], ["O", "1c", "2/3", "1/3", 0.5502], ["H", "1c", "2/3", "1/3", 0.1745], ["H", "1c", "2/3", "1/3", 0.648], ["Cl", "1a", 0, 0, 0.3153], ["Cl", "1b", "1/3", "2/3", 0.8097]], "relaxed_in": "r²SCAN", "starting_structure": "a calculated one from the Open Quantum Materials Database"}, "values": {"unscreened_plasma_energy_of_free_electrons_eV": 0.88, "least_unscreened_plasma_energy_over_polarisations_eV": 0.25, "polarisation_of_plasmon_and_onset": "across c", "lowest_plasmon_eV": 0.8, "interband_onset_eV": null, "width_of_clear_window_above_plasmon_eV": 0.0, "reflectance_percent": {"450 nm": 7, "550 nm": 12, "633 nm": 11, "650 nm": 10}, "permittivity_at_633_nm": {"ε1": 3.8, "ε2": 0.48}, "dip_in_reflectance": {"wavelength_nm": 480, "reflectance_percent": 6}, "interband_ε2": {"0.5 eV": 6.3, "0.75 eV": 1.3, "1 eV": 0.59, "1.25 eV": 0.38, "1.5 eV": 0.36, "2 eV": 0.55, "3 eV": 0.17, "5 eV": 0.84}, "colour_CIELAB": {"L*": 39, "a*": 1, "b*": 14, "C*": 14}, "sunlight_absorbed_by_an_opaque_piece_percent": 90, "daylight_through_a_10_nm_film_percent": 85, "width_of_hyperbolic_range_eV": 0.0, "absorption_of_a_small_sphere_in_water_um2_per_um3": {"400 to 700 nm": 4.0, "700 to 1350 nm": 1.8}, "mean_interband_ε2_from_800_to_2500_nm": 1.2}, "ground_state": {"method": "r²SCAN", "program": "dft", "energy_above_hull_meV_per_atom": 24, "magnetic_order": "ferromagnetic", "kind_of_order_is_decided_in_this_method": false}, "notes_on_the_results": {"notes": ["The free electrons' plasma energy is 0.88 eV (1.1 across c and 0.2 along c). The plasmon is given for light polarised across c, where the crystal conducts best. With the transitions between bands, the lowest plasmon lies at 0.80 eV, where that polarisation's ε₁ rises through zero and ε₂, with the free electrons' part, is 1.2. By axis, the lowest plasmons are: 0.80 eV across c and none under 8 eV along c.", "Up to 8 eV, the mean ε₂ of the transitions between bands has local peaks of 1.9 at 2.2 eV and 0.83 at 3.5 eV. For light polarised across c, the ε₂ of the transitions between bands is already over 1 at 0.3 eV, the lowest energy that is looked at, so no onset is given. But it falls under 1 higher up. Counting only energies below 5 eV, it stays there longest from 2.47 eV, and that stretch ends at 4.86 eV. It is over 1 at the plasmon, so no clear window, in which it would stay under 1, opens there.", "Between 0.5 and 5 eV, a small sphere of it in water absorbs with its most prominent peak at 0.64 eV, where its cross-section for each volume is 15 μm² per μm³ and ε is −2.3 + 2.8i for the polarisation that absorbs most. The sphere's plasmon needs ε₁ near −3.5 and a small ε₂.", "From 0.3 eV, the lowest energy that is looked at, to 0.80 eV, ε₁ is negative for one polarisation and positive for another. But to count as hyperbolic it has to be larger in size than ε₂ in both, and no such range is 0.05 eV wide. Within that stretch it comes nearest at 0.66 eV, where ε is −1.9 + 2.5i across c and 1.4 + 1.9i along c.", "The remaining notes are on the crystal's structure and ground state.", "Going by its formulas, the lowest mixture of competing phases holds more trivalent Eu than the crystal does. r²SCAN binds that ion too weakly, and so puts the crystal too low against that mixture.", "The magnetic order is undecided, since the lowest states are too close to rank with confidence.", "r²SCAN puts europium's filled 4f states too high, which often closes a gap, and then makes its magnetic order unreliable. In that functional the crystal's electrons nearly fill whole bands, so the real one may well be a semiconductor."]}, "run_times": {"this_property": ["r²SCAN single point with independent-particle optics (8 atoms, 676 k-points, 89 bands, k·p interpolation between the k-points, spin-polarised): 1.9 min on 16 vCPUs (Intel Xeon)."]}}